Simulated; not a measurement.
{"formula": "TlCu2SnBr8", "space_group": "P-1", "property": "one free layer's structure and bands, and the energy to peel it off the crystal", "method": {"name": "r²SCAN+rVV10, with HSE06 for the gap that is marked so", "program": "dft", "known_error": "Layers with moments or a Hubbard U are all but untested against measurement, and in our tests of r²SCAN+rVV10 on others its exfoliation energies lay within the wide scatter of measurements for three crystals and 35% under the one measurement for a fourth, the gaps of 11 monolayers were on average a fifth narrower than tunnelling spectra give on a substrate (which itself narrows them), and the ionisation energies of three dichalcogenides were within 0.15 eV of the usual values on a substrate, so that with the narrow gaps their affinities came out 0.4 to 0.6 eV too large, while wide-gap BN's ionisation energy was 1.5 eV too small. Those tests were all without HSE06."}, "notes": ["Energies are for each Å² that the layer has in the crystal.", "The gap is called direct or indirect in the zone of the layer's magnetic cell.", "Here k is in the reciprocal vectors of the layer's cell.", "The layer's other figures leave out spin–orbit coupling.", "The free layer keeps the order of spins that it has within the crystal, and no other was tried.", "The shortest contact between the crystal's layers is Br–Br.", "The layer was relaxed with about 14 Å of vacuum between its images, keeping its symmetry, and wasn't tested for distortions or unstable vibrations.", "The space group and the ground state are the bulk crystal's, as are the sizes of the errors in the later notes, though their warnings about the method hold for the layer too.", "The remaining notes are on the crystal's structure and ground state.", "r²SCAN binds monovalent Cu in halides too weakly against divalent Cu and the metal, by 0.3 to 0.5 eV for each Cu atom in our tests against measurement. So it makes the real CuCl, CuBr and CuI unstable, and halides with less Cu too stable.", "r²SCAN+rVV10 can choose the wrong magnetic order, or give one to a crystal that really has none."], "caution": "Some of these results are doubtful; see the notes after them.", "values": {"exfoliation_energy_meV_per_Å2": null, "layer_band_gap_eV": null, "layer_spacing_in_the_crystal_Å": 4.81, "shortest_contact_between_layers_Å": 3.47}, "structure": {"free_layer": {"layer_group_in_its_standard_setting": "p-1", "cell": {"a": 10.07, "b": 13.512, "gamma": 99.44}, "columns": ["element", "x", "y", "height_Å", "moment_within_its_sphere_μB"], "atoms": [["Tl", 0.0, 0.0, 0.0, 0.0], ["Tl", 0.5, 0.5, 0.0, 0.0], ["Cu", 0.3909, 0.2192, -0.088, -0.32], ["Cu", 0.8909, 0.7191, -0.088, 0.32], ["Cu", 0.1091, 0.2808, 0.088, -0.32], ["Cu", 0.6091, 0.7809, 0.088, 0.32], ["Sn", 0.25, 0.75, 0.0, 0.0], ["Sn", 0.75, 0.25, 0.0, 0.0], ["Br", 0.072, 0.805, -1.694, 0.01], ["Br", 0.572, 0.305, -1.694, -0.01], ["Br", 0.2739, 0.6033, -1.589, 0.0], ["Br", 0.7739, 0.1033, -1.589, 0.0], ["Br", 0.2057, 0.1807, -1.535, -0.09], ["Br", 0.7057, 0.6807, -1.535, 0.09], ["Br", 0.4572, 0.8643, -1.174, 0.03], ["Br", 0.9573, 0.3643, -1.174, -0.03], ["Br", 0.0428, 0.6357, 1.174, 0.03], ["Br", 0.5427, 0.1357, 1.174, -0.03], ["Br", 0.2943, 0.3193, 1.535, -0.09], ["Br", 0.7943, 0.8193, 1.535, 0.09], ["Br", 0.2261, 0.8967, 1.589, 0.0], ["Br", 0.7261, 0.3967, 1.589, 0.0], ["Br", 0.428, 0.695, 1.694, 0.01], ["Br", 0.928, 0.195, 1.694, -0.01]], "relaxed_in": "r²SCAN+rVV10"}, "bulk_crystal": {"cell": {"a": 6.44, "b": 6.902, "c": 9.165, "alpha": 113.62, "beta": 96.96, "gamma": 94.66}, "sites": [["Tl", "1a", 0, 0, 0], ["Cu", "2i", 0.3431, 0.3785, 0.8378], ["Sn", "1b", 0, 0, 0.5], ["Br", "2i", 0.0564, 0.7011, 0.213], ["Br", "2i", 0.1648, 0.786, 0.6459], ["Br", "2i", 0.3679, 0.238, 0.5531], ["Br", "2i", 0.5216, 0.7357, 0.9621]], "relaxed_in": "r²SCAN+rVV10", "starting_structure": "a calculated one from the Alexandria database"}}, "ground_state": {"method": "r²SCAN+rVV10", "program": "dft", "energy_above_hull_meV_per_atom": 54, "magnetic_order": "antiferromagnetic"}, "notes_on_the_results": {"notes": ["The state of the free layer is in doubt, since its cell was still changing at our limit on its steps. So the relaxed layer's figures are unreliable, and none is given as a value. Its structure is given as its runs left it.", "The layer changes its shape when it's freed, with atoms moving by up to 0.8 Å.", "The layer's gap comes out indirect, with its valence top at k = (0, 0.5) and its conduction bottom at Γ, but by under 0.1 eV, too little for the method to settle.", "In HSE06, by the DFT code, at the same positions and without spin–orbit coupling, the layer's gap is 1.01 eV. The crystal's gap in HSE06 is 0.92 eV.", "In the DFT code's r²SCAN+rVV10, the layer's gap is 0.48 eV with spin–orbit coupling and 0.48 eV without. The gaps alone don't show whether it has inverted the bands. The run with the coupling was started with the spins along the layer's normal.", "The cell given is the layer's magnetic one, with 2 times the area of its chemical cell.", "The remaining notes are on the crystal's structure and ground state.", "The crystal's relaxation moved far from the starting structure.", "In r²SCAN+rVV10, a gap as narrow as this crystal's is often half the real one, or less."]}, "run_times": {"this_property": ["r²SCAN+rVV10 single point, 15 runs (24 atoms, spin-polarised): from 33 s (9 k-points, cell with vacuum) to 70 s (48 k-points) on 16 vCPUs (Intel Xeon), summing to 11 min.", "r²SCAN+rVV10 relaxation in a fixed cell, 12 runs (24 atoms, 6 k-points, spin-polarised, cell with vacuum): from 50 s (7 steps) to 1.8 min (10 steps) on 16 vCPUs (Intel Xeon), summing to 14 min.", "r²SCAN+rVV10 single point with band energies, 5 runs (24 atoms, spin-polarised, cell with vacuum): from 70 s (8 k-points, bands at 12 k-points) to 4.7 min (9 k-points, bands at 60 k-points) on 16 vCPUs (Intel Xeon), summing to 18 min.", "HSE06 single point with band energies, 2 runs (24 atoms, spin-polarised): 73 s (12 k-points, bands at 1 k-point) and 4.3 min (4 k-points, bands at 4 k-points, cell with vacuum) on 32 vCPUs (Intel Xeon).", "PBEsol+U single point (24 atoms, 4 k-points, spin-polarised): 15 s on 4 vCPUs (Intel Xeon).", "HSE06 single point (24 atoms, 12 k-points, spin-polarised): 65 s on 32 vCPUs (Intel Xeon).", "r²SCAN+rVV10+SOC single point with band energies, 2 runs (24 atoms, 8 k-points, cell with vacuum): 3.4 min (bands at 12 k-points) and 3.5 min (with a search for the band edges over many further k-points) on 16 vCPUs (Intel Xeon).", "Together these used 17 vCPU-hours."]}}